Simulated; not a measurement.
{"formula": "TlRhF4", "space_group": "C2/c", "property": "band gap", "method": {"name": "HSE06, without phonons or spin–orbit coupling, but for the values that name the coupling", "program": "dft", "known_error": "In our tests on 13 compounds of Ru, Rh or Os without moments, to which it gave under 2.3 eV, HSE06's gap was always wider than the measured one, by 0.35 eV on average."}, "notes": ["If this gap lies between the filled and the empty d levels of Rh, excitations within that shell can absorb light far below it.", "The change that spin–orbit coupling makes to the gap is from HSE06 made self-consistent with it.", "In our tests on five halides of Tl or Pb, HSE06's gap with the coupling was 0.4 to 1.0 eV narrower than the measured one.", "Coordinates of k are in the reciprocal axes of the conventional cell."], "values": {"band_gap_eV": 2.62, "gap_type": "indirect", "valence_top_at": "zone-boundary point k = (0.5, 0.5, −0.5)", "conduction_bottom_at": "Γ", "least_direct_gap_eV": 2.76, "least_direct_gap_at": "zone-boundary point k = (1, 0, 0)", "band_gap_with_spin_orbit_eV": 2.62, "least_direct_gap_with_spin_orbit_eV": 2.76}, "structure": {"cell": {"a": 14.154, "b": 5.191, "c": 5.206, "beta": 111.45}, "sites": [["Tl", "4e", 0, 0.2325, 0.25], ["Rh", "4c", 0.25, 0.25, 0], ["F", "8f", 0.1062, 0.3468, 0.8919], ["F", "8f", 0.2095, 0.0772, 0.6339]], "relaxed_in": "r²SCAN", "starting_structure": "a calculated one from the Open Quantum Materials Database"}, "ground_state": {"method": "r²SCAN", "program": "dft", "energy_above_hull_meV_per_atom": 0, "band_gap_eV": 1.16, "band_gap_with_spin_orbit_eV": 1.14, "magnetic_order": "none"}, "run_times": {"this_property": ["HSE06 single point with band energies, 2 runs (12 atoms): 15 s (30 k-points, bands at 2 k-points) and 25 s (100 k-points, bands at 4 k-points) on 16 vCPUs (Intel Xeon).", "HSE06+SOC single point with band energies (12 atoms, 30 k-points, bands at 2 k-points): 41 s on 16 vCPUs (AMD EPYC).", "Together these used 22 vCPU-minutes."]}}